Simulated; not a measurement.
{"formula": "CeSc(BO3)2", "space_group": "R-3", "property": "electric field gradients and quadrupole couplings", "method": {"name": "r²SCAN+U (U = 1 eV on Ce)", "program": "dft", "known_error": "In our tests on 74 crystals, none a known magnet or with a U, 83 quadrupole couplings lay typically 10% from the measured ones, but small ones can be far off, and in four salts with nearly degenerate d orbitals Fe's Mössbauer splittings were mostly 1.6 to 3 times too large."}, "notes": ["The gradients are for atoms at rest. Vzz is the tensor's principal value of largest size. A coupling is the size of eQVzz/h, for the isotope's tabulated quadrupole moment Q (Stone, IAEA, INDC(NDS)-0833, 2021).", "Spin–orbit coupling is left out, which can move the gradients at and beside Ce. In our tests it moved some heavy elements' by next to nothing, and Bi's in Bi₂Se₃ by over half.", "The gradients are those of the magnetic state, whose order, uneven filling of the orbitals or slight distortion can give a site a gradient or an asymmetry that the structure's symmetry forbids. Where it makes a site's atoms differ, the largest is given. An NQR line leaves out the hyperfine field of that order, which would split it.", "The remaining notes are on the crystal's structure and ground state.", "In our tests on UO₂, CeO₂ and CeF₃, the gap in r²SCAN+U was about 1 to 3 eV too narrow (against the measured gaps in Chen and Kaltsoyannis, J. Phys. Chem. C 126, 11426, 2022; Lukens et al., Chemical Science, 2023; and Itoh et al., Journal of Luminescence, 2009).", "r²SCAN+U can choose the wrong magnetic order, or give one to a crystal that really has none."], "caution": "Some of these results are doubtful; see the notes after them.", "structure": {"cell": {"a": 4.96, "c": 16.428}, "sites": [["Ce", "3a", 0, 0, 0], ["Sc", "3b", 0, 0, 0.5], ["B", "6c", 0, 0, 0.2418], ["O", "18f", 0.0386, 0.2947, 0.2438]], "relaxed_in": "r²SCAN+U (U = 1 eV on Ce)", "starting_structure": "a calculated one from the Alexandria database"}, "values": {"sites": {"Ce": {"Vzz_1e21_V_per_m2": null}, "Sc": {"Vzz_1e21_V_per_m2": -1.42, "asymmetry": 0.0, "isotope": "45Sc", "quadrupole_coupling_size_MHz": 7.58, "highest_NQR_line_MHz": 1.62}, "B": {"Vzz_1e21_V_per_m2": 2.72, "asymmetry": 0.0, "Vzz_axis": "along c", "isotope": "11B", "quadrupole_coupling_size_MHz": 2.67, "highest_NQR_line_MHz": 1.34}, "O": {"Vzz_1e21_V_per_m2": -5.32, "asymmetry": 0.91, "isotope": "17O", "quadrupole_coupling_size_MHz": 3.29, "highest_NQR_line_MHz": 0.884}}}, "ground_state": {"method": "r²SCAN+U", "program": "dft", "energy_above_hull_meV_per_atom": 7, "magnetic_order": "ferromagnetic", "kind_of_order_is_decided_in_this_method": false}, "notes_on_the_results": {"notes": ["In 10²¹ V/m², Vzz comes out as −7.38 (asymmetry 0.00) at Ce. That isn't given as a value, since the f shell may be partly filled, and this calculation can't be relied on for which of its orbitals are filled.", "By Löwdin's projections, B's p orbital along the axis of Vzz holds 0.53 electrons, and the two across it 0.64 each on average. These counts move charge from anions to cations, so they compare only between sites with like neighbours, and to about 0.03 electron. In our tests an imbalance of under 0.2 electron followed the gradient poorly.", "Where the asymmetry is near 1, Vzz's sign and axis say little.", "The remaining notes are on the crystal's structure and ground state.", "The magnetic order is undecided, since the lowest states are too close to rank with confidence.", "The gap depends on the order: in r²SCAN+U and on the same k-points, another state, with opposed spins and no net moment, has a gap that is 0.06 eV wider.", "The electrons with a U may settle in several states, and this is the lowest that a search found in this cell."]}, "run_times": {"this_property": ["r²SCAN+U single point with electric field gradients (10 atoms, 400 k-points, spin-polarised): 43 s on 16 vCPUs (Intel Xeon).", "r²SCAN+U single point (10 atoms, 400 k-points, spin-polarised): 12 s on 16 vCPUs (Intel Xeon).", "Together these used 15 vCPU-minutes."]}}